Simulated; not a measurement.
{"formula": "Y2Hf2O5S2", "space_group": "I4/mmm", "property": "large polarons", "method": {"name": "r²SCAN, by Fröhlich's model and Feynman's solution of it, from the band masses, the Born charges and the vibrations at Γ", "program": "dft", "known_error": "In our tests on six simple semiconductors and halides, the electrons' coupling lay within 20% of the value that follows from measurements in five (listed by Devreese, arXiv:cond-mat/0004497) and was half of it in CuCl (whose measured phonon we took from memory), and holes, edges of d or f bands and compounds of Pb, Bi or Po weren't tested."}, "notes": ["Spin–orbit coupling is left out. Where an edge is made of the levels of Hf, other than s levels, it can change that carrier's mass severalfold, and the other values change with the mass.", "Masses are in electron masses, at the polar phonons' energy from each band edge, and α is the Fröhlich coupling. The model leaves out short-range forces, which can trap a carrier whatever its α.", "Here k is in the reciprocal vectors of the cell that is given.", "The remaining notes are on the crystal's structure and ground state.", "The gap in r²SCAN is typically 20 to 30% too narrow, by our tests."], "structure": {"cell": {"a": 3.91, "c": 23.669}, "sites": [["Y", "4e", 0, 0, 0.328], ["Hf", "4e", 0, 0, 0.0821], ["O", "2a", 0, 0, 0], ["O", "8g", 0, 0.5, 0.1071], ["S", "4e", 0, 0, 0.2073]], "relaxed_in": "r²SCAN", "starting_structure": "a calculated one from the Alexandria database"}, "values": {"electron_frohlich_coupling": 1.88, "electron_polaron_binding_meV": 120, "electron_polaron_mass_m_e": null, "hole_frohlich_coupling": 2.37, "hole_polaron_binding_meV": 154, "hole_polaron_mass_m_e": 1.8, "mean_longitudinal_polar_phonon_meV": 61}, "ground_state": {"method": "r²SCAN", "program": "dft", "energy_above_hull_meV_per_atom": 26, "magnetic_order": "none"}, "notes_on_the_results": {"notes": ["ε∞ is 4.79 and ε₀ is 15.3, and 1/ε∞ − 1/ε₀, as a mean over directions, is 0.143. The longitudinal polar modes that screen most lie between 42 and 112 meV.", "Electrons, at the zone-boundary point k = (0, 0, 1): the conductivity mass is 0.60, and α uses ⟨√m⟩² = 0.78. Summed over the polar modes, α is 1.88, and with a mean phonon of 62 meV the length √(ħ/2mω) is 8.9 Å. The polaron is bound by 120 meV, and its mass is 0.98. With the band's anisotropy, the coupling adds to the polaron's mass, to first order, as α = 2.54 would in a round band. By direction and band, the masses run from about 0.39 to 14 or more, so one mass stands for them only roughly. The conductivity mass and the polaron's mass are unsure, since they depend on how the band is interpolated and averaged between the calculated directions. So the polaron's mass counts as no value.", "Holes, at Γ: the conductivity mass is 0.83, and α uses ⟨√m⟩² = 1.3, over 2 bands. Summed over the polar modes, α is 2.37, and with a mean phonon of 63 meV the length √(ħ/2mω) is 7.0 Å. The polaron is bound by 154 meV, and its mass is 1.8. With the band's anisotropy, the coupling adds to the polaron's mass, to first order, as α = 3.43 would in a round band. The bands' mixing, which is left out, would make the polaron heavier. By direction and band, the masses run from about 0.28 to 150 or more, so one mass stands for them only roughly. The band is no ellipsoid, and by a rough estimate its warping could change the polaron's mass by a tenth to a fifth.", "Each band within 0.12 eV of an edge is calculated out to 0.4 Å⁻¹ from it, and interpolated smoothly between the calculated directions. The conductivity mass is from the carriers' mean squared speed in those bands, by Boltzmann's weights. Their kT is set to two fifths of the phonons' energy, so that a parabolic band's current would be carried at that energy.", "For the coupling and the range of masses, a band is taken as a parabola in each direction, which understates α and the polaron's mass where it flattens further out. Where it doesn't reach the phonons' energy, the parabola is fitted where it comes nearest to that, and is rough. In the coupling, a split-off band counts by its Boltzmann factor at 300 K, or is left out if it's over 0.04 eV away and flat in some direction. A polaron's mass is the conductivity mass times the factor that Feynman's whole solution gives for the ellipsoid that best fits its band."]}, "run_times": {"this_property": ["r²SCAN DFPT Γ-point phonons, permittivity and Born charges with their ground state (11 atoms, 100 k-points, further k-points of its own for the field's response): 31 s on 16 vCPUs (AMD EPYC).", "r²SCAN single point with band energies, 2 runs (11 atoms, 49 k-points, bands at 49 k-points): 8 s each on 4 vCPUs (AMD EPYC).", "r²SCAN single point with band energies (11 atoms, 49 k-points, bands at 169 k-points): 23 s on 4 vCPUs (Intel Xeon).", "Together these used 11 vCPU-minutes."]}}